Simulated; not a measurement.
{"formula": "SrFe2P4", "space_group": "I4/mmm", "property": "magnetocrystalline anisotropy and orbital moments", "method": {"name": "r²SCAN with spin–orbit coupling, in the projected form, by second variation, summed by tetrahedra", "program": "dft", "known_error": "On 20 ferromagnetic metals in our tests, given their measured structures and orders, it had the measured easy direction for 16 and the anisotropy constant within a factor of two for 10, but another order can reverse its sign. r²SCAN has no unique form for spins that can tilt. On 60 random magnets with small cells, in the DFT code but with smearing, older PAW data and coarser k-meshes, the spin–orbit part in its multicollinear form, which we trust less, differed from the projected form's by a median of 21%, and had the other sign for 6. In the projected form, second variation came within 10% of self-consistent runs for 56 of the 58 of those that had both."}, "notes": ["In the calculated order, spins are opposed in half of the Fe–Fe pairs at 2.66 Å. The real crystal's pattern can be another.", "The anisotropy is for 0 K, and includes the dipolar energy. We haven't tested the orbital moments against measurements.", "The remaining notes are on the crystal's structure and ground state.", "r²SCAN puts the magnetic metals Cr, Fe and Co too low in energy beside many of their compounds, so one that has been made can seem unstable, most of all where that element is among its competing phases."], "caution": "The crystal's structure or ground state is in some doubt; see the notes after the results.", "structure": {"cell": {"a": 6.619, "c": 5.319}, "sites": [["Sr", "2a", 0, 0, 0], ["Fe", "4d", 0, 0.5, 0.25], ["P", "8j", 0.2545, 0.5, 0]], "relaxed_in": "r²SCAN", "starting_structure": "a calculated one from the Alexandria database"}, "values": {"anisotropy_constant_MJ_per_m3": 0.056, "anisotropy_energy_meV_per_magnetic_atom": 0.021, "easy_axis": "[0 0.02 1]", "hard_axis": "[0 1 −0.03]", "direction_is_clear_of_the_k_point_error": true, "orbital_moments_μB": {"spins along [0 0.02 1]": {"Fe": 0.019}, "spins along a": {"Fe": 0.006}}}, "ground_state": {"method": "r²SCAN", "program": "dft", "energy_above_hull_meV_per_atom": 98, "magnetic_order": "antiferromagnetic"}, "notes_on_the_results": {"notes": ["Spin–orbit coupling is added to the collinear state by second variation. In r²SCAN the spin moments within atomic spheres are Fe ±0.62 μB.", "The easiest direction is [0 0.02 1]. Spins along a cost 0.0205 meV per magnetic atom more, and along [0 1 −0.03], the hardest, 0.0689. The barrier between the first two is K = 0.056 MJ/m³, to within about 0.004 from the k-points and how they are summed. The order has less symmetry than the crystal, and this is for the domain whose spins are reversed by the shortest step along [1 1 −1] and kept by that along [111].", "In meV per magnetic atom, the energy along a less that along [0 0.02 1] is made of +0.0210 from spin–orbit coupling in second variation with smearing, +0.0000 from removing the smearing and −0.0004 from the dipolar fields between the atoms (without a sample's shape). Half the change in each element's spin–orbit energy is Sr +0.0009, Fe +0.0167, P +0.0030. That splits what two elements cause together equally between them, and would add up to the first part if second order were exact.", "Orbital moments are means over a site's atoms, projected on orthogonalised (Löwdin) atomic orbitals, in second variation, and positive where parallel to the atom's spin.", "The dipolar part is summed over the spin density of the run without spin–orbit coupling. It leaves out each atom's field on itself, taking an atom to be all the points that lie nearest to it. With touching spheres as the atoms, it would be −0.0007 meV per magnetic atom, in place of −0.0004.", "In its projected form, r²SCAN sees the spin density only along the direction that is being tested, so a tilt of the spins away from that direction has no exchange field.", "The finest k-mesh has 1,536 points. The directions' energies are summed on it by tetrahedra, which have no smearing but converge more slowly with the k-mesh. The density, the spin and orbital moments and the elements' shares have a Gaussian smearing of 0.1 eV. The PAW data and the cutoff, of 561 eV, are the defaults of the DFT code.", "The remaining notes are on the crystal's structure and ground state.", "DFT often gives a metal weak moments that the real one lacks, so this one's may not be real.", "In its magnetic order, a distortion strains the crystal by up to 0.3% and shifts atoms by up to 0.02 Å, which is averaged out in the structure that is given."]}, "run_times": {"this_property": ["r²SCAN single point (14 atoms, 192 k-points, spin-polarised): 17 s on 8 vCPUs (Intel Xeon).", "NumPy and SciPy, dipolar sum over the spin density: 5 s on 8 vCPUs (Intel Xeon).", "r²SCAN single point with force-theorem magnetic anisotropy, continued from the converged state (14 atoms, 192 k-points, 1,536-point k-mesh for the non-self-consistent bands, spin-polarised): 3.7 min on 8 vCPUs (Intel Xeon).", "Together these used 32 vCPU-minutes."]}}